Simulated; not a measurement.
{"formula": "AuSnSe4", "space_group": "C2/m", "property": "one free layer's structure and bands, and the energy to peel it off the crystal", "method": {"name": "r²SCAN+rVV10", "program": "dft", "known_error": "In our tests its exfoliation energies lay within the wide scatter of measurements for three crystals and 35% under the one measurement for a fourth, and of gapless layers only graphene has been compared, whose work function it put 0.3 eV too low."}, "notes": ["Energies are for each Å² that the layer has in the crystal.", "The layer's values leave out spin–orbit coupling.", "The shortest contact between the crystal's layers is Se–Se.", "The layer was relaxed with about 14 Å of vacuum between its images, keeping its symmetry, and wasn't tested for distortions or unstable vibrations. Its cell is converged to about 0.3% by its stress, with any steps made between relaxations in fixed cells.", "The space group and the ground state are the bulk crystal's, as are the sizes of the errors in the later notes, though their warnings about the method hold for the layer too."], "structure": {"free_layer": {"layer_group_in_its_standard_setting": "p2/m11", "cell": {"a": 3.778, "b": 6.468, "gamma": 90.0}, "columns": ["element", "x", "y", "height_Å"], "atoms": [["Au", 0.0, 0.0, 0.0], ["Sn", 0.5, 0.5, 0.0], ["Se", 0.0, 0.6794, -1.538], ["Se", 0.5, 0.1611, -1.495], ["Se", 0.5, 0.8389, 1.495], ["Se", 0.0, 0.3206, 1.538]], "relaxed_in": "r²SCAN+rVV10"}, "bulk_crystal": {"cell": {"a": 12.374, "b": 3.889, "c": 6.67, "beta": 121.13}, "sites": [["Au", "2a", 0, 0, 0], ["Sn", "2d", 0, 0.5, 0.5], ["Se", "4i", 0.1313, 0, 0.4369], ["Se", "4i", 0.3469, 0, 0.0217]], "relaxed_in": "r²SCAN+rVV10", "starting_structure": "a calculated one from the Alexandria database"}}, "values": {"exfoliation_energy_meV_per_Å2": 28.9, "exfoliation_energy_meV_per_atom": 125, "exfoliation_energy_without_relaxing_the_layer_meV_per_Å2": 40.1, "layer_band_gap_eV": 0.0, "layer_states_at_fermi_level_per_eV_per_atom": 0.62, "layer_work_function_eV": 5.44, "layer_magnetic_order": "none", "layer_thickness_between_outermost_nuclei_Å": 3.08, "layer_strain_when_freed_percent": {"least": -3.0, "greatest": -2.8}, "layer_spacing_in_the_crystal_Å": 5.3, "shortest_contact_between_layers_Å": 2.98}, "ground_state": {"method": "r²SCAN+rVV10", "program": "dft", "energy_above_hull_meV_per_atom": 69, "magnetic_order": "none"}, "run_times": {"this_property": ["r²SCAN+rVV10 single point, 14 runs (6 atoms): from 14 s (126 k-points, spin-polarised, cell with vacuum) to 80 s (1,638 k-points) on 16 vCPUs (Intel Xeon), summing to 12 min.", "r²SCAN+rVV10 single point, 2 runs (6 atoms, cell with vacuum): 21 s (135 k-points) and 60 s (126 k-points) on 4 vCPUs (Intel Xeon).", "r²SCAN+rVV10 relaxation in a fixed cell, 5 runs (6 atoms, 126 k-points, cell with vacuum): from 10 s (5 steps) to 24 s (4 steps) on 16 vCPUs (Intel Xeon), summing to 66 s.", "r²SCAN+rVV10 single point with band energies (6 atoms, 135 k-points, bands at 176 k-points, cell with vacuum): 33 s on 16 vCPUs (Intel Xeon).", "Together these used 3.7 vCPU-hours."]}}